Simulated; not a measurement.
{"formula": "BaCaZnP2", "space_group": "Cmc2_1", "property": "point defect", "of": {"defect": "Ba on Ca's site"}, "method": {"name": "DD-RSH-CAM supercell at one k-point, with the atoms held where r²SCAN+rVV10 left them after a search in PBEsol, and corrected for its size", "program": "VASP 6.6.1, with our DFT code for the band gap and the permittivities, and pydefect 0.10.1 for the correction"}, "notes": ["Charges from +2 to −2 were calculated, in a supercell of 50 atoms whose images lie 10.9 Å apart. There, at one mean-value k-point, away from Γ, VASP relaxed 15 defect structures with PBEsol, and then, with r²SCAN+rVV10, the best at each charge that the defect held. A relaxation stops, often at its first step in the second functional, once it is predicted to gain under 4 meV more in the first or 8 meV in the second, and that gain is counted. One that runs out of steps may have up to 50 meV left. The size correction (after Kumagai and Oba) uses a static permittivity of 15.6 to 18.4 by axis.", "An electron that might trap itself beside it wasn't sought. Only the nearest neighbours are listed, so longer bonds may be left out."], "caution": "The crystal's structure or ground state is in some doubt; see the notes after the results.", "values": {"host_band_gap_eV": 1.27, "stable_charges": [0], "transition_levels": []}, "structure": {"cell": {"a": 4.205, "b": 16.826, "c": 6.932}, "sites": [["Ba", "4a", 0, 0.2021, 0], ["Ca", "4a", 0, 0.0251, 0.2988], ["Zn", "4a", 0, 0.4114, 0.1404], ["P", "4a", 0, 0.1563, 0.5543], ["P", "4a", 0, 0.446, 0.5078]], "relaxed_in": "r²SCAN+rVV10", "starting_structure": "a calculated one from the Open Quantum Materials Database"}, "ground_state": {"method": "r²SCAN+rVV10", "program": "our DFT code", "energy_above_hull_meV_per_atom": 0, "magnetic_order": "none"}, "notes_on_the_results": {"notes": ["VASP then ran DD-RSH-CAM on one of the defect's structures and on the perfect cell, with the atoms held. Those are the states that were stable in r²SCAN or might become so, and the hybrid hasn't tested any other charge. The valence-band top is the perfect cell's highest level, moved by r²SCAN's step from its k-point to the true top, and the gap of 1.3 eV is DD-RSH-CAM's by our DFT code. DD-RSH-CAM's share of exact exchange falls from 100% at short range to 11% at long range, which is the inverse of the crystal's electronic permittivity, and is half way between at 0.4 Å.", "The defect is neutral at every Fermi level, with no level found in the gap. No positive state was found to be stable in the gap. No negative state was found to be stable in the gap.", "Counting from the valence-band top, the study from r²SCAN+rVV10's energies, in HSE06's gap of 1.2 eV, has no level in the gap.", "At a charge of 0, it has 5 P at 2.96 to 3.08 Å, 4 Zn at 3.21 to 3.41 Å and 1 Ba at 3.57 Å, where Ca had 5 P at 2.83 to 2.95 Å, 4 Zn at 3.05 to 3.34 Å and 1 Ba at 3.63 Å.", "The remaining notes are on the crystal's structure and ground state.", "At its size, the gap in r²SCAN+rVV10 is typically 20 to 40% too narrow, by our tests, and can be under half the real one."], "on_the_method": {"known_error": "This sort of defect wasn't checked systematically, but donors' levels deeper than 0.1 eV were 0.4 eV from measured ones on average, and anion vacancies' 0.2 eV."}}, "run_times": {"this_property": ["Our DFT code, r²SCAN DFPT permittivity and Born charges with their ground state (10 atoms, 135 k-points, further k-points of its own for the field's response): 64 s on 16 vCPUs (AMD EPYC).", "Our DFT code, RPA@r²SCAN dielectric matrix at one q-point with its ground state (10 atoms, 4 k-points, 1,023 empty bands, 150 eV screening cutoff): 16 s on 16 vCPUs (AMD EPYC).", "Our DFT code, DD-RSH-CAM single point (10 atoms, 80 k-points): 2.8 min on 16 vCPUs (Intel Xeon).", "Our DFT code, r²SCAN single point, 2 runs (10 atoms): 11 s (48 k-points) and 21 s (162 k-points) on 4 vCPUs (AMD EPYC).", "Our DFT code, r²SCAN single point with band energies (10 atoms, 135 k-points, bands at 99 k-points): 15 s on 16 vCPUs (AMD EPYC).", "Our DFT code, r²SCAN single point with band energies (10 atoms, 135 k-points, bands at 8 k-points): 18 s on 4 vCPUs (AMD EPYC).", "Our DFT code, HSE06 single point (10 atoms, 80 k-points): 99 s on 16 vCPUs (AMD EPYC).", "Our DFT code, r²SCAN single point with band energies (10 atoms, 135 k-points, bands at 4 k-points): 17 s on 4 vCPUs (AMD EPYC).", "Our DFT code, r²SCAN DFPT Γ-point phonons, permittivity and Born charges with their ground state (10 atoms, 135 k-points, further k-points of its own for the field's response): 72 s on 16 vCPUs (AMD EPYC).", "pydefect, finite-size charge corrections, 12 runs: 1 to 3 s each on 4 vCPUs (AMD EPYC), summing to 17 s.", "Its runs, timed or not, include those on the perfect crystal, and the semilocal search for the defect's structures."]}}